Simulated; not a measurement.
{"formula": "Hf6MnAl2", "space_group": "P-62m", "property": "electric field gradients and quadrupole couplings", "method": {"name": "r²SCAN", "program": "dft", "known_error": "In our tests on 74 crystals, none a known magnet or with a U, 83 quadrupole couplings lay typically 10% from the measured ones, but small ones can be far off, and in four salts with nearly degenerate d orbitals Fe's Mössbauer splittings were mostly 1.6 to 3 times too large."}, "notes": ["The gradients are for atoms at rest. Vzz is the tensor's principal value of largest size. A coupling is the size of eQVzz/h, for the isotope's tabulated quadrupole moment Q (Stone, IAEA, INDC(NDS)-0833, 2021). A site's number counts its element's sites in the structure's order.", "Spin–orbit coupling is left out, which can move the gradients at and beside Hf. In our tests it moved some heavy elements' by next to nothing, and Bi's in Bi₂Se₃ by over half.", "The gradients are those of the magnetic state, whose order, uneven filling of the orbitals or slight distortion can give a site a gradient or an asymmetry that the structure's symmetry forbids. Where it makes a site's atoms differ, the largest is given. An NQR line leaves out the hyperfine field of that order, which would split it.", "The remaining notes are on the crystal's structure and ground state.", "A non-collinear magnetic order, of which none was calculated, may be lower.", "r²SCAN can give a metal moments that are too large, or that the real one lacks, and can choose the wrong order."], "caution": "Some of these results are doubtful; see the notes after them.", "structure": {"cell": {"a": 7.869, "c": 3.317}, "sites": [["Hf", "3f", 0.3865, 0, 0], ["Hf", "3g", 0.7383, 0, 0.5], ["Mn", "1a", 0, 0, 0], ["Al", "2d", "1/3", "2/3", 0.5]], "relaxed_in": "r²SCAN", "starting_structure": "a calculated one from the Alexandria database"}, "values": {"sites": {"Hf1": {"Vzz_1e21_V_per_m2": -19.0, "asymmetry": 0.79, "isotope": "177Hf", "quadrupole_coupling_size_MHz": 1549, "highest_NQR_line_MHz": 310}, "Hf2": {"Vzz_1e21_V_per_m2": -3.97, "asymmetry": 0.08, "isotope": "177Hf", "quadrupole_coupling_size_MHz": 323, "highest_NQR_line_MHz": 69.2}, "Mn": {"Vzz_1e21_V_per_m2": 8.1, "asymmetry": 0.03, "isotope": "55Mn", "quadrupole_coupling_size_MHz": 64.6, "highest_NQR_line_MHz": 19.4}, "Al": {"Vzz_1e21_V_per_m2": 3.17, "asymmetry": 0.02, "Vzz_axis": "along c", "isotope": "27Al", "quadrupole_coupling_size_MHz": 11.2, "highest_NQR_line_MHz": 3.37}}}, "ground_state": {"method": "r²SCAN", "program": "dft", "energy_above_hull_meV_per_atom": 36, "magnetic_order": "antiferromagnetic"}, "notes_on_the_results": {"notes": ["By Löwdin's projections, Al's p orbital along the axis of Vzz holds 0.72 electrons, and the two across it 0.93 each on average. These counts move charge from anions to cations, so they compare only between sites with like neighbours, and to about 0.03 electron. In our tests such counts followed large changes of a gradient, but not always those of about 10%.", "At Hf1, Hf2 and Mn, a coarser mesh of k-points may change the gradient by up to a quarter, or by 0.04 × 10²¹ V/m² where it is small."]}, "run_times": {"this_property": ["r²SCAN single point with electric field gradients, 2 runs (18 atoms, spin-polarised): 97 s (256 k-points) and 3.3 min (600 k-points) on 16 vCPUs (AMD EPYC).", "r²SCAN single point (18 atoms, 256 k-points, spin-polarised): 2.0 min on 16 vCPUs (AMD EPYC).", "Together these used 1.8 vCPU-hours."]}}